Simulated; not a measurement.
{"molecule": "W(CO)4(thf)", "what": "The cross section and rate for the ionisation of tetracarbonyl(tetrahydrofuran)tungsten by electrons, with its polarisability, in the gas", "formula": "C8H8O5W", "ligands": {"CO": "carbonyl", "thf": "tetrahydrofuran"}, "about": "Each species is calculated as one molecule in vacuum, in its lowest form found. Molecules are chosen to fill series, and some have never been made.", "series": ["The ions of M(CO)4(thf), in the gas", "The ions of W(CO)4L (L neutral), in the gas"], "method": {"structure": "The lowest form found of the neutral, a singlet, from starts that the learned potential OrbMol-v2 proposed. It was relaxed in ωB97X-D3(BJ), in PySCF.", "cross_section": "The binary-encounter-Bethe (BEB) model of Kim and Rudd (Phys. Rev. A 50, 3954), a formula with no fitted constant, on the binding and kinetic energies of Hartree–Fock orbitals from PySCF 2.15.1. Those are in def2-TZVP. The level with the largest share (100%) of the orbital that ωB97X-D3(BJ)'s ion lacks is moved to ωB97M-V's vertical ionisation energy, as is any that lies above that, and the others keep Hartree–Fock's energies, which are often too deep. The rates depend strongly on those levels, so they're rougher than the peak. It's the total over all the ions that a collision gives, but leaves out excitation followed by autoionisation. Orbitals of like energies are listed together. Atoms beyond Ne have that basis uncontracted, and SBKJC core potentials, after Huo and Kim (Chem. Phys. Lett. 319, 576). Ionisation from those cores is left out.", "on_G₀W₀'s_levels": "The same sum, on ωB97X-D3(BJ)'s orbitals in that basis, with their binding energies from PySCF's G₀W₀ (density-fitted, by analytic continuation), and with no level moved. Each estimates a band of the photoelectron spectrum, without spin–orbit coupling, though beyond about 20 eV a real band often breaks up into satellites. Levels that DFT puts deeper than 40 eV only keep DFT's energies, and are marked so. A level's make-up is Löwdin's, in the free atoms' orbitals.", "dipole_and_polarisability": "ωB97M-V without its VV10 term, in PySCF, with all electrons in x2c-TZVPPall and diffuse functions. The polarisability is the electronic part alone, from the dipole in small static fields."}, "checks_against_measurements": ["On 1 measured peak cross section of a transition metal's compound, BEB on Hartree–Fock's levels is off by 0.30 Å² (2.0%), but that is too few to judge. BEB on G₀W₀'s levels is off by 9.7%.", "The rates, and the cross sections away from the peak, aren't checked.", "On 23 measured first photoelectron bands of transition metals' compounds (mostly closed shells), G₀W₀ is off by a mean of 0.25 eV (2.6%) and at most 0.7 eV, which passes the limit of 5% that was set beforehand. Their deeper levels aren't checked.", "On 16 measured polarisabilities (of hydrides, halides, three metallocenes and OsO4), ωB97M-V is off by a mean of 0.31 Å³ (3.6%), which passes the limit of 6% that was set beforehand, as do its trends. It had no case like this one, so this counts as unchecked."], "vertical_ionisation_energy_eV": {"ωB97M-V": 7.05, "PBE0-D3(BJ)": 7.29, "r²SCAN-D4": 7.36, "B2GP-PLYP-D3(BJ)": 7.4}, "Hartree–Fock_orbitals_[binding_eV,kinetic_eV,electrons]": [[7.4, 39.8, 2, "moved to the ionisation energy"], [7.9, 41.1, 4], [13.5, 49.7, 2], [14.3, 30.4, 2], [14.6, 36.9, 2], [14.9, 40.3, 2], [15.3, 51.9, 4], [15.7, 51.3, 4], [16.2, 50.2, 6], [16.5, 50.2, 2], [17.0, 39.4, 2], [17.0, 50.1, 8], [17.6, 27.3, 2], [18.0, 43.6, 2], [18.2, 51.1, 2], [20.3, 48.1, 6], [20.8, 61.1, 2], [21.2, 69.7, 2], [22.0, 56.6, 2], [23.5, 37.4, 2], [23.8, 41.4, 2], [28.7, 39.9, 2], [30.4, 40.5, 2], [39.1, 76.4, 4], [39.4, 66.9, 2], [40.3, 77.1, 4], [52.3, 48.8, 6], [92.2, 36.3, 2], [308.2, 436.1, 16], [561.0, 794.4, 10]], "BEB_cross_section_Å²": {"8 eV": 0.303, "10 eV": 1.65, "12 eV": 2.85, "15 eV": 4.41, "20 eV": 8.72, "30 eV": 16.9, "50 eV": 24.4, "70 eV": 26.6, "100 eV": 26.7, "200 eV": 22.1, "500 eV": 13.5, "1000 eV": 8.29}, "its_peak": {"eV": 84, "Å²": 26.9}, "BEB_rate_coefficient_for_Maxwellian_electrons_m³_per_s": {"kT = 2 eV": {"value": 1.6e-15, "with_the_methods'_highest_and_lowest_ionisation_energies": [1.5e-15, 1.6e-15]}, "kT = 3 eV": {"value": 8.3e-15, "with_the_methods'_highest_and_lowest_ionisation_energies": [7.7e-15, 8.3e-15]}, "kT = 5 eV": {"value": 3.9e-14, "with_the_methods'_highest_and_lowest_ionisation_energies": [3.8e-14, 3.9e-14]}, "kT = 10 eV": {"value": 1.8e-13, "with_the_methods'_highest_and_lowest_ionisation_energies": [1.8e-13, 1.8e-13]}}, "on_G₀W₀'s_levels": {"G₀W₀_levels_[binding_eV,kinetic_eV,electrons,make-up]": [[7.1, 43.6, 2, "53% W 5d, 26% O 2p"], [7.4, 44.3, 4, "62% W 5d, 24% O 2p"], [12.0, 53.8, 2, "56% O 2p, 23% H 1s"], [13.0, 52.8, 2, "31% O 2p, 31% C 2s"], [13.4, 54.9, 2, "51% O 2p, 22% C 2p"], [13.6, 30.7, 2, "53% C 2p, 46% H 1s"], [13.6, 40.2, 2, "75% C 2p"], [13.9, 53.1, 6, "52% O 2p, 29% C 2p"], [14.0, 39.4, 2, "65% C 2p"], [14.2, 50.1, 4, "52% O 2p, 35% C 2p"], [14.8, 51.9, 6, "56% O 2p, 31% C 2p"], [15.0, 49.9, 2, "60% O 2p, 33% C 2p"], [15.3, 43.6, 2, "41% O 2p, 40% C 2p"], [15.4, 42.8, 2, "42% C 2p, 39% O 2p"], [15.4, 54.7, 2, "42% O 2p, 20% C 2p"], [16.4, 27.8, 2, "65% C 2p, 30% H 1s"], [16.5, 44.6, 2, "39% C 2p, 35% O 2p"], [17.4, 65.2, 4, "44% O 2p, 22% C 2s"], [18.0, 69.5, 2, "55% O 2p, 20% O 2s"], [18.5, 30.8, 2, "57% C 2p"], [18.5, 47.3, 4, "30% O 2p, 26% C 2p"], [21.2, 38.8, 2, "32% C 2p, 28% C 2s"], [21.3, 42.4, 2, "33% C 2s, 27% H 1s"], [25.3, 41.4, 2, "52% C 2s, 21% H 1s"], [26.5, 42.0, 2, "53% C 2s"], [32.7, 77.6, 4, "57% O 2s"], [33.6, 66.8, 2, "59% O 2s"], [33.7, 78.3, 4, "58% O 2s"], [47.2, 49.1, 6, "96% W 5p", "DFT's"], [82.8, 37.0, 2, "94% W 5s", "DFT's"], [281.8, 435.5, 16, "99% C 1s", "DFT's"], [524.4, 793.7, 10, "100% O 1s", "DFT's"]], "BEB_cross_section_Å²": {"8 eV": 0.506, "10 eV": 1.9, "12 eV": 3.11, "15 eV": 5.35, "20 eV": 11.5, "30 eV": 20.9, "50 eV": 29.2, "70 eV": 31.4, "100 eV": 31.1, "200 eV": 25.5, "500 eV": 15.4, "1000 eV": 9.41}, "its_peak": {"eV": 80, "Å²": 31.6}, "BEB_rate_coefficient_for_Maxwellian_electrons_m³_per_s": {"kT = 2 eV": 2e-15, "kT = 3 eV": 1e-14, "kT = 5 eV": 4.9e-14, "kT = 10 eV": 2.2e-13}, "agreement": "Its first level, at 7.06 eV, is within 1% of ωB97M-V's vertical ionisation energy without its spin–orbit shift. Its peak is 17% above that on Hartree–Fock's levels, and its rate at kT = 3 eV is 21% above theirs."}, "in_ωB97M-V": {"dipole_moment_D": 10.42, "mean_polarisability_Å³": 24.3}, "atoms_in_ωB97X-D3(BJ)_Å": "W 0.000 0.000 0.000; C -1.546 -1.185 0.607; O -2.399 -1.918 0.842; C -0.795 -0.077 -1.777; O -1.296 -0.074 -2.822; C 0.916 -1.649 -0.486; O 1.486 -2.629 -0.725; C 1.558 0.982 -0.878; O 2.428 1.452 -1.464; C -0.901 2.495 3.630; C 0.583 2.826 3.446; C 0.827 2.437 1.997; O -0.082 1.321 1.752; C -1.045 1.202 2.842; H -1.192 2.370 4.682; H -1.531 3.284 3.190; H 0.819 3.883 3.634; H 1.202 2.212 4.119; H 1.846 2.088 1.784; H 0.563 3.240 1.292; H -0.770 0.314 3.432; H -2.035 1.048 2.395", "run_times": ["ωB97X-D3(BJ) relaxations of a neutral species, with its vibrations, and its single points in four functionals and with spin–orbit coupling, and its ions at that structure, its Hartree–Fock orbitals and its dipole in small fields, in PySCF (22 atoms): 2,450 s on 16 vCPUs (AMD EPYC).", "ωB97X-D3(BJ) single points of a neutral and its cation, with the neutral's Hartree–Fock orbitals and G0W0 levels, in PySCF (22 atoms): 481 s on 16 vCPUs (AMD EPYC)."]}